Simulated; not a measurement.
{"formula": "Ba2MnSnO6", "space_group": "Fm-3m", "property": "band gap", "method": {"name": "HSE06, without phonons or spin–orbit coupling, but for the values that name the coupling", "program": "dft", "known_error": "In our tests on 44 magnetic insulators of 3d metals, HSE06 missed the measured gap, mostly an edge of absorption, by 0.7 eV on average, and was usually too wide."}, "notes": ["Whether the gap is direct is judged in the zone of the magnetic cell, which is twice as large as the crystal's primitive cell and folds its bands.", "That is with the moments along c, and is only an estimate, since a magnet's band edges may be other states in the two methods.", "The remaining notes are on the crystal's structure and ground state.", "r²SCAN+U can choose the wrong magnetic order, or give one to a crystal that really has none."], "values": {"band_gap_eV": 1.59, "gap_type": "indirect", "least_direct_gap_eV": 1.7, "band_gap_with_spin_orbit_eV": 1.59, "sizes_of_the_largest_moments_within_atomic_spheres_μB": {"Mn": 2.67}}, "structure": {"cell": {"a": 8.035}, "sites": [["Ba", "8c", 0.25, 0.25, 0.25], ["Mn", "4a", 0, 0, 0], ["Sn", "4b", 0.5, 0.5, 0.5], ["O", "24e", 0.2418, 0, 0]], "relaxed_in": "r²SCAN+U (U = 1.7 eV on Mn)", "starting_structure": "a calculated one from the Alexandria database"}, "ground_state": {"method": "r²SCAN+U", "program": "dft", "energy_above_hull_meV_per_atom": 71, "band_gap_eV": 0.63, "band_gap_with_spin_orbit_eV": 0.63, "magnetic_order": "antiferromagnetic"}, "notes_on_the_results": {"notes": ["Spin–orbit coupling doesn't change the gap in r²SCAN+U on this structure, and so is taken not to change HSE06's."]}, "run_times": {"this_property": ["HSE06 single point with band energies (20 atoms, 32 k-points, bands at 2 k-points, spin-polarised): 25 s on 16 vCPUs (AMD EPYC)."]}}